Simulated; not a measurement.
{"material": "monolayer HfS₂ on Td-WTe₂", "family": "contacts to monolayer semiconductors", "design": {"channel": "HfS2", "contact": "Td-WTe2", "face": null}, "system": "monolayer HfS₂ on Td-WTe₂", "channel": "HfS₂", "contact": "Td-WTe₂", "contact_structure": "Td, of 1T′ sheets", "contact_face": "(001)", "method": "One unstrained sheet on a slab of the contact, relaxed in r²SCAN+rVV10 by our DFT code, with 0.1 eV of Gaussian smearing, from a structure that the learned potential PET-MAD had chosen and relaxed. The free sheet's HSE06 band edges, with spin–orbit shifts from r²SCAN in VASP, are placed by the electrostatic potential at the sheet's innermost atoms. The values are the cells' weighted mean.", "check_against_measurements": {"summary": "Against published spectra of 18 monolayers on clean conductors (such as those of Bruix et al.), hole barriers were 0.20 eV off (root mean square, and 0.64 at worst), and the change from one channel to another 0.13 eV off, while three monolayer transistors' electron barriers (Xing et al. and Liu et al.) were 0.16 to 0.63 eV under the calculated ones. The change from one contact to another is much less sure: in those spectra it was 0.23 eV off, no better than predicting no change (0.20), and in devices, mostly of thicker flakes that were calculated as one sheet, it was 0.34 eV off against 0.42, a gain that rests on one laboratory's series, with only 5 of 14 large calculated changes measured at half their size or more. One more measured contact gave no result, as its relaxation didn't settle. A later comparison, with one spectrum each of MoSSe, WSSe, PtTe₂, phosphorene, arsenene and PbI₂ (such as that of Sakano et al.), was worse: their hole barriers were 0.38 eV off (0.73 for phosphorene), and a change of channel 0.41 eV, against 0.73 for predicting none. Beyond those, only the dichalcogenides of Mo and W, PtSe₂, InSe and GaSe were compared. The other properties, the metallic compounds and most of the other contacts weren't.", "properties": {"electron barrier": {"bar": "missed, with an error of 0.23 eV in a change of contact in spectra, against 0.20 for predicting no change, though it met the bar in devices and, over all the spectra, for a change of channel", "least_change_taken_as_resolved": "0.45 eV"}, "hole barrier": {"bar": "missed, with an error of 0.23 eV in a change of contact in spectra, against 0.20 for predicting no change, though it met the bar in devices and, over all the spectra, for a change of channel", "least_change_taken_as_resolved": "0.45 eV"}}, "failed": {"a barrier's change between two contacts, against spectra": "an error in a change of 0.23 eV, against a bar of 0.40 and 0.20 for predicting no change, though it beat that against devices"}}, "limits": "This is an ideal, clean and static contact to an undoped sheet, unlike a metal that is evaporated straight onto one. The free sheet's edges are moved rigidly, which leaves out the contact's screening of the gap and the mixing of their states. Barriers read from transistors can be far lower. Only pure Fe, Co and Ni have spin, and no charge density wave is looked for, though a contact's free top layer can relax into one. The sheet can shift one thin slab's work function by up to about 0.3 eV.", "definitions": "The electron barrier is the sheet's conduction edge less the Fermi level, and the hole barrier the Fermi level less its valence edge. The spacing is between the two facing planes of atoms. The work of separation parts the two without letting either relax.", "free_sheet": {"structure": "1T", "lattice_A": [3.633, 3.633], "ionisation_energy_eV": 6.946, "electron_affinity_eV": 4.893}, "values": {"electron_barrier_eV": 0.257, "hole_barrier_eV": 1.796, "work_function_of_slab_underside_eV": 4.658, "vacuum_level_change_on_adding_sheet_eV": 0.48, "rigid_work_of_separation_J_per_m2": 0.253, "spacing_between_outer_planes_A": 3.337}, "cells": [{"contact_thickness": "2 layers", "contact_strains": [0.0385, 0.0025], "area_A2": 22.86, "weight": 0.199, "values": {"electron_barrier_eV": 0.261, "hole_barrier_eV": 1.792, "work_function_of_slab_underside_eV": 4.708, "vacuum_level_change_on_adding_sheet_eV": 0.427, "rigid_work_of_separation_J_per_m2": 0.268, "spacing_between_outer_planes_A": 3.189}, "largest_force_eV_per_A": 0.004, "structure_from_learned_potential": {"cell_A": [[3.633, 0.0, 0.0], [0.0, 6.293, 0.0], [0.0, 0.0, 31.316]], "symbols": ["Hf", "S", "S", "Hf", "S", "S", "Te", "Te", "W", "W", "Te", "Te", "Te", "Te", "W", "W", "Te", "Te"], "positions_A": [[3.608, 0.1, 22.89], [3.61, 2.204, 24.31], [5.426, 1.15, 21.446], [5.426, 3.25, 22.879], [5.426, 5.345, 24.316], [7.243, 4.299, 21.436], [-0.001, 0.136, 18.294], [1.812, 3.314, 17.689], [1.814, 5.857, 16.351], [0.002, 1.772, 16.136], [-0.0, 4.307, 14.831], [1.819, 1.204, 14.191], [1.817, 4.352, 11.102], [0.0, 1.17, 10.471], [0.0, 4.971, 9.157], [1.817, 2.735, 8.941], [1.817, 0.243, 7.604], [0.0, 3.349, 7.0]]}, "structure_after_dft": {"cell_A": [[3.633, 0.0, 0.0], [0.0, 6.293, 0.0], [0.0, 0.0, 31.316]], "symbols": ["Hf", "S", "S", "Hf", "S", "S", "Te", "Te", "W", "W", "Te", "Te", "Te", "Te", "W", "W", "Te", "Te"], "positions_A": [[3.618, 0.082, 22.825], [3.618, 2.183, 24.247], [5.435, 1.13, 21.376], [5.434, 3.229, 22.806], [5.434, 5.322, 24.253], [7.251, 4.28, 21.365], [-0.004, 0.154, 18.181], [1.813, 3.34, 17.586], [1.813, 5.861, 16.245], [-0.003, 1.796, 16.028], [-0.003, 4.317, 14.742], [1.814, 1.209, 14.089], [1.817, 4.352, 11.273], [0.0, 1.17, 10.624], [0.0, 4.971, 9.336], [1.817, 2.735, 9.113], [1.817, 0.243, 7.782], [0.0, 3.349, 7.178]]}}, {"contact_thickness": "2 layers", "contact_strains": [0.0228, -0.033], "area_A2": 217.21, "weight": 0.801, "values": {"electron_barrier_eV": 0.256, "hole_barrier_eV": 1.798, "work_function_of_slab_underside_eV": 4.646, "vacuum_level_change_on_adding_sheet_eV": 0.494, "rigid_work_of_separation_J_per_m2": 0.249, "spacing_between_outer_planes_A": 3.373}, "largest_force_eV_per_A": 0.02, "structure_from_learned_potential": {"cell_A": [[-1.817, 9.439, 0.0], [-21.799, -6.293, 0.0], [0.0, 0.0, 31.96]], "symbols": ["Hf", "S", "S", "Hf", "S", "S", "Hf", "S", "S", "Hf", "S", "S", "Hf", "S", "S", "Hf", "S", "S", "Hf", "S", "S", "Hf", "S", "S", "Hf", "S", "S", "Hf", "S", "S", "Hf", "S", "S", "Hf", "S", "S", "Hf", "S", "S", "Hf", "S", "S", "Hf", "S", "S", "Hf", "S", "S", "Hf", "S", "S", "Hf", "S", "S", "Hf", "S", "S", "Te", "Te", "Te", "Te", "Te", "Te", "Te", "Te", "Te", "Te", "Te", "Te", "Te", "Te", "Te", "Te", "Te", "Te", "Te", "Te", "W", "W", "W", "W", "W", "W", "W", "W", "W", "W", "W", "W", "W", "W", "W", "W", "W", "W", "W", "W", "Te", "Te", "Te", "Te", "Te", "Te", "Te", "Te", "Te", "Te", "Te", "Te", "Te", "Te", "Te", "Te", "Te", "Te", "Te", "Te", "Te", "Te", "Te", "Te", "Te", "Te", "Te", "Te", "Te", "Te", "Te", "Te", "Te", "Te", "Te", "Te", "Te", "Te", "Te", "Te", "W", "W", "W", "W", "W", "W", "W", "W", "W", "W", "W", "W", "W", "W", "W", "W", "W", "W", "W", "W", "Te", "Te", "Te", "Te", "Te", "Te", "Te", "Te", "Te", "Te", "Te", "Te", "Te", "Te", "Te", "Te", "Te", "Te", "Te", "Te"], "positions_A": [[-22.742, -3.618, 23.408], [-22.728, -1.521, 24.83], [-20.925, -2.58, 21.943], [-24.566, -0.475, 23.421], [-24.542, 1.621, 24.851], [-22.757, 0.568, 21.958], [-19.108, -3.634, 23.382], [-19.112, -1.537, 24.817], [-17.263, -2.592, 21.972], [-20.922, -0.486, 23.388], [-20.918, 1.613, 24.816], [-19.089, 0.557, 21.949], [-22.741, 2.664, 23.406], [-22.732, 4.769, 24.822], [-20.931, 3.7, 21.94], [-15.465, -3.643, 23.436], [-15.494, -1.544, 24.867], [-13.629, -2.589, 22.021], [-17.281, -0.489, 23.41], [-17.31, 1.607, 24.839], [-15.445, 0.563, 21.993], [-19.105, 2.66, 23.383], [-19.122, 4.747, 24.825], [-17.261, 3.712, 21.971], [-13.656, -0.495, 23.474], [-13.68, 1.6, 24.91], [-11.816, 0.554, 22.086], [-15.468, 2.65, 23.449], [-15.49, 4.746, 24.886], [-13.615, 3.702, 22.06], [-10.017, -0.494, 23.537], [-10.021, 1.612, 24.96], [-8.21, 0.569, 22.088], [-11.831, 2.655, 23.528], [-11.846, 4.761, 24.944], [-10.023, 3.709, 22.069], [-13.651, 5.804, 23.492], [-13.674, 7.893, 24.929], [-11.828, 6.862, 22.063], [-6.391, -0.475, 23.525], [-6.37, 1.629, 24.938], [-4.6, 0.565, 22.032], [-8.213, 2.664, 23.524], [-8.201, 4.766, 24.947], [-6.42, 3.712, 22.068], [-10.026, 5.804, 23.521], [-10.018, 7.906, 24.958], [-8.218, 6.87, 22.098], [-2.766, -0.48, 23.449], [-2.735, 1.628, 24.87], [-0.967, 0.57, 21.99], [-4.576, 2.664, 23.475], [-4.546, 4.77, 24.896], [-2.786, 3.718, 21.988], [-6.392, 5.813, 23.509], [-6.363, 7.922, 24.923], [-4.608, 6.855, 22.008], [0.078, -0.116, 18.674], [-2.7, 2.049, 18.617], [-5.341, 4.352, 18.712], [-9.046, -0.708, 18.698], [-8.177, 6.46, 18.598], [-11.73, 1.507, 18.695], [-15.369, -3.509, 18.725], [-14.539, 3.644, 18.612], [-18.176, -1.369, 18.623], [-20.854, 0.877, 18.684], [-2.201, 5.731, 18.124], [-4.95, 7.911, 18.024], [-5.883, 0.716, 18.116], [-11.35, 5.1, 18.044], [-8.523, 2.898, 18.126], [-12.202, -2.117, 18.146], [-17.694, 2.305, 18.116], [-14.937, 0.061, 18.033], [-18.527, -4.956, 18.115], [-21.336, -2.774, 18.01], [-22.593, 1.456, 16.677], [-1.635, 0.467, 16.674], [-4.513, 2.766, 16.687], [-8.171, -2.249, 16.673], [-7.056, 4.87, 16.692], [-10.796, -0.097, 16.705], [-16.339, 4.365, 16.687], [-13.439, 2.058, 16.687], [-17.07, -2.967, 16.706], [-19.969, -0.674, 16.67], [-20.779, -5.107, 16.483], [-1.891, 3.491, 16.466], [-4.431, 5.596, 16.469], [-8.16, 0.623, 16.48], [-5.513, -1.538, 16.484], [-10.784, 2.776, 16.498], [-14.431, -2.256, 16.488], [-13.703, 5.084, 16.481], [-17.317, 0.05, 16.494], [-19.969, 2.206, 16.471], [-3.081, 7.65, 15.068], [-4.018, 0.447, 15.153], [-6.754, 2.633, 15.06], [-10.435, -2.381, 15.078], [-9.425, 4.858, 15.16], [-13.076, -0.2, 15.088], [-18.573, 4.229, 15.06], [-15.824, 2.04, 15.164], [-19.421, -3.009, 15.156], [-22.231, -0.827, 15.063], [-21.71, 2.79, 14.464], [-0.785, 1.895, 14.549], [-3.59, 4.022, 14.442], [-7.217, -0.962, 14.478], [-6.25, 6.312, 14.553], [-9.908, 1.22, 14.484], [-13.583, -3.82, 14.453], [-12.592, 3.489, 14.564], [-16.242, -1.54, 14.564], [-19.015, 0.62, 14.478], [-1.575, 6.786, 11.188], [-2.483, -0.451, 11.188], [-5.208, 1.751, 11.188], [-10.658, 6.156, 11.188], [-7.933, 3.954, 11.188], [-11.566, -1.081, 11.188], [-17.016, 3.324, 11.188], [-14.291, 1.122, 11.188], [-17.924, -3.912, 11.188], [-20.649, -1.71, 11.188], [-21.124, -5.357, 10.582], [-2.049, 3.139, 10.582], [-4.774, 5.341, 10.582], [-8.407, 0.307, 10.582], [-7.499, 7.544, 10.582], [-11.132, 2.51, 10.582], [-14.766, -2.525, 10.582], [-13.857, 4.712, 10.582], [-17.49, -0.322, 10.582], [-20.215, 1.88, 10.582], [-2.58, 8.382, 9.196], [-3.488, 1.145, 9.196], [-6.213, 3.347, 9.196], [-9.846, -1.687, 9.196], [-8.938, 5.55, 9.196], [-12.571, 0.516, 9.196], [-16.205, -4.519, 9.196], [-15.296, 2.718, 9.196], [-18.93, -2.316, 9.196], [-21.654, -0.114, 9.196], [-2.508, 5.492, 8.986], [-5.233, 7.694, 8.986], [-6.141, 0.458, 8.986], [-11.591, 4.863, 8.986], [-8.866, 2.66, 8.986], [-12.5, -2.374, 8.986], [-17.949, 2.031, 8.986], [-15.224, -0.172, 8.986], [-18.858, -5.206, 8.986], [-21.583, -3.004, 8.986], [-22.113, 2.24, 7.596], [-1.222, 1.296, 7.596], [-3.947, 3.499, 7.596], [-7.58, -1.536, 7.596], [-6.672, 5.701, 7.596], [-10.305, 0.667, 7.596], [-15.755, 5.072, 7.596], [-13.03, 2.869, 7.596], [-16.663, -2.165, 7.596], [-19.388, 0.037, 7.596], [-3.516, 7.084, 7.0], [-4.425, -0.153, 7.0], [-7.15, 2.05, 7.0], [-10.783, -2.984, 7.0], [-9.874, 4.252, 7.0], [-13.508, -0.782, 7.0], [-18.958, 3.623, 7.0], [-16.233, 1.421, 7.0], [-19.866, -3.614, 7.0], [-22.591, -1.411, 7.0]]}, "structure_after_dft": {"cell_A": [[-1.817, 9.439, 0.0], [-21.799, -6.293, 0.0], [0.0, 0.0, 31.96]], "symbols": ["Hf", "S", "S", "Hf", "S", "S", "Hf", "S", "S", "Hf", "S", "S", "Hf", "S", "S", "Hf", "S", "S", "Hf", "S", "S", "Hf", "S", "S", "Hf", "S", "S", "Hf", "S", "S", "Hf", "S", "S", "Hf", "S", "S", "Hf", "S", "S", "Hf", "S", "S", "Hf", "S", "S", "Hf", "S", "S", "Hf", "S", "S", "Hf", "S", "S", "Hf", "S", "S", "Te", "Te", "Te", "Te", "Te", "Te", "Te", "Te", "Te", "Te", "Te", "Te", "Te", "Te", "Te", "Te", "Te", "Te", "Te", "Te", "W", "W", "W", "W", "W", "W", "W", "W", "W", "W", "W", "W", "W", "W", "W", "W", "W", "W", "W", "W", "Te", "Te", "Te", "Te", "Te", "Te", "Te", "Te", "Te", "Te", "Te", "Te", "Te", "Te", "Te", "Te", "Te", "Te", "Te", "Te", "Te", "Te", "Te", "Te", "Te", "Te", "Te", "Te", "Te", "Te", "Te", "Te", "Te", "Te", "Te", "Te", "Te", "Te", "Te", "Te", "W", "W", "W", "W", "W", "W", "W", "W", "W", "W", "W", "W", "W", "W", "W", "W", "W", "W", "W", "W", "Te", "Te", "Te", "Te", "Te", "Te", "Te", "Te", "Te", "Te", "Te", "Te", "Te", "Te", "Te", "Te", "Te", "Te", "Te", "Te"], "positions_A": [[-22.742, -3.618, 23.315], [-22.72, -1.517, 24.736], [-20.935, -2.585, 21.835], [-24.563, -0.472, 23.327], [-24.529, 1.624, 24.761], [-22.766, 0.567, 21.847], [-19.107, -3.631, 23.267], [-19.114, -1.538, 24.71], [-17.261, -2.591, 21.862], [-20.923, -0.484, 23.268], [-20.916, 1.611, 24.706], [-19.086, 0.557, 21.835], [-22.738, 2.666, 23.292], [-22.727, 4.765, 24.722], [-20.929, 3.704, 21.825], [-15.464, -3.641, 23.332], [-15.503, -1.549, 24.773], [-13.615, -2.583, 21.932], [-17.282, -0.487, 23.302], [-17.32, 1.605, 24.741], [-15.435, 0.565, 21.899], [-19.104, 2.663, 23.263], [-19.125, 4.744, 24.719], [-17.249, 3.71, 21.866], [-13.653, -0.495, 23.388], [-13.689, 1.596, 24.836], [-11.805, 0.56, 22.012], [-15.468, 2.65, 23.357], [-15.502, 4.744, 24.801], [-13.604, 3.707, 21.987], [-10.016, -0.494, 23.47], [-10.024, 1.61, 24.905], [-8.206, 0.571, 22.026], [-11.83, 2.656, 23.464], [-11.856, 4.759, 24.891], [-10.019, 3.714, 22.016], [-13.65, 5.804, 23.416], [-13.681, 7.892, 24.863], [-11.816, 6.861, 22.003], [-6.39, -0.474, 23.464], [-6.362, 1.63, 24.881], [-4.609, 0.566, 21.957], [-8.209, 2.664, 23.467], [-8.194, 4.764, 24.9], [-6.424, 3.717, 22.001], [-10.023, 5.803, 23.474], [-10.02, 7.91, 24.907], [-8.221, 6.867, 22.045], [-2.763, -0.476, 23.366], [-2.728, 1.63, 24.794], [-0.98, 0.571, 21.893], [-4.574, 2.667, 23.394], [-4.534, 4.772, 24.825], [-2.793, 3.716, 21.904], [-6.387, 5.814, 23.446], [-6.354, 7.925, 24.862], [-4.618, 6.856, 21.93], [0.039, -0.081, 18.54], [-2.69, 2.117, 18.561], [-5.406, 4.343, 18.562], [-9.064, -0.7, 18.577], [-8.148, 6.527, 18.553], [-11.791, 1.528, 18.566], [-15.428, -3.524, 18.558], [-14.535, 3.713, 18.558], [-18.153, -1.321, 18.548], [-20.871, 0.878, 18.546], [-2.231, 5.795, 17.957], [-4.957, 7.998, 17.96], [-5.868, 0.757, 17.975], [-11.326, 5.172, 17.98], [-8.591, 2.965, 17.977], [-12.235, -2.06, 17.979], [-17.685, 2.342, 17.96], [-14.958, 0.141, 17.959], [-18.586, -4.896, 17.948], [-21.31, -2.702, 17.944], [-22.611, 1.505, 16.566], [-1.72, 0.564, 16.579], [-4.443, 2.763, 16.594], [-8.088, -2.26, 16.597], [-7.166, 4.965, 16.588], [-10.81, -0.052, 16.604], [-16.267, 4.354, 16.581], [-13.54, 2.156, 16.59], [-17.166, -2.886, 16.579], [-19.896, -0.685, 16.573], [-20.866, -5.033, 16.357], [-1.796, 3.462, 16.37], [-4.517, 5.667, 16.37], [-8.154, 0.634, 16.389], [-5.429, -1.57, 16.376], [-10.879, 2.847, 16.384], [-14.512, -2.189, 16.376], [-13.61, 5.052, 16.384], [-17.242, 0.016, 16.368], [-19.961, 2.212, 16.361], [-3.105, 7.676, 15.008], [-4.014, 0.438, 15.02], [-6.735, 2.639, 15.028], [-10.373, -2.378, 15.032], [-9.46, 4.854, 15.029], [-13.092, -0.174, 15.028], [-18.545, 4.226, 15.008], [-15.821, 2.025, 15.014], [-19.45, -3.014, 15.007], [-22.18, -0.823, 15.004], [-21.708, 2.847, 14.379], [-0.822, 1.902, 14.388], [-3.55, 4.097, 14.396], [-7.183, -0.928, 14.407], [-6.273, 6.305, 14.398], [-9.903, 1.278, 14.412], [-13.533, -3.748, 14.398], [-12.626, 3.491, 14.407], [-16.256, -1.547, 14.395], [-18.985, 0.648, 14.385], [-1.575, 6.786, 11.364], [-2.483, -0.451, 11.364], [-5.208, 1.751, 11.364], [-10.658, 6.156, 11.364], [-7.933, 3.954, 11.364], [-11.566, -1.081, 11.364], [-17.016, 3.324, 11.364], [-14.291, 1.122, 11.364], [-17.924, -3.912, 11.364], [-20.649, -1.71, 11.364], [-21.124, -5.357, 10.738], [-2.049, 3.139, 10.738], [-4.774, 5.341, 10.738], [-8.407, 0.307, 10.738], [-7.499, 7.544, 10.738], [-11.132, 2.51, 10.738], [-14.766, -2.525, 10.738], [-13.857, 4.712, 10.738], [-17.49, -0.322, 10.738], [-20.215, 1.88, 10.738], [-2.58, 8.382, 9.386], [-3.488, 1.145, 9.386], [-6.213, 3.347, 9.386], [-9.846, -1.687, 9.386], [-8.938, 5.55, 9.386], [-12.571, 0.516, 9.386], [-16.205, -4.519, 9.386], [-15.296, 2.718, 9.386], [-18.93, -2.316, 9.386], [-21.654, -0.114, 9.386], [-2.508, 5.492, 9.167], [-5.233, 7.694, 9.167], [-6.141, 0.458, 9.167], [-11.591, 4.863, 9.167], [-8.866, 2.66, 9.167], [-12.5, -2.374, 9.167], [-17.949, 2.031, 9.167], [-15.224, -0.172, 9.167], [-18.858, -5.206, 9.167], [-21.583, -3.004, 9.167], [-22.113, 2.24, 7.8], [-1.222, 1.296, 7.8], [-3.947, 3.499, 7.8], [-7.58, -1.536, 7.8], [-6.672, 5.701, 7.8], [-10.305, 0.667, 7.8], [-15.755, 5.072, 7.8], [-13.03, 2.869, 7.8], [-16.663, -2.165, 7.8], [-19.388, 0.037, 7.8], [-3.516, 7.084, 7.194], [-4.425, -0.153, 7.194], [-7.15, 2.05, 7.194], [-10.783, -2.984, 7.194], [-9.874, 4.252, 7.194], [-13.508, -0.782, 7.194], [-18.958, 3.623, 7.194], [-16.233, 1.421, 7.194], [-19.866, -3.614, 7.194], [-22.591, -1.411, 7.194]]}}], "notes_on_the_results": {"notes": ["in the slab's own method the sheet's conduction edge lies at +0.07 eV from the Fermi level, so with 0.1 eV of smearing electrons enter that band and hold the Fermi level there; the electron barrier uses HSE06's edge with its spin–orbit shift, which lies at +0.19 eV from that one"]}, "run_times": ["starting structure from the learned potential PET-MAD, 2 runs (18 to 177 atoms): 23 to 84 s each on 16 vCPUs (AMD EPYC).", "r²SCAN+rVV10 relaxation in our DFT code (18 atoms): 142 s on 16 vCPUs (Intel Xeon).", "r²SCAN+rVV10 single point in our DFT code (18 atoms): 65 s on 16 vCPUs (AMD EPYC).", "r²SCAN+rVV10 single points on the whole and its two parts in our DFT code (18 atoms): 91 s on 16 vCPUs (AMD EPYC).", "r²SCAN+rVV10 relaxation in our DFT code (177 atoms): 4,215 s on 60 vCPUs (AMD EPYC).", "r²SCAN+rVV10 single point in our DFT code (177 atoms): 1,538 s on 60 vCPUs (Intel Xeon).", "r²SCAN+rVV10 single points on the whole and its two parts in our DFT code (177 atoms): 678 s on 60 vCPUs (AMD EPYC)."]}